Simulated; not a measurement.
{"formula": "La4Bi2O9", "space_group": "P1", "property": "point defect", "of": {"defect": "interstitial Bi"}, "method": {"name": "r²SCAN supercell at one k-point, searched from several starting structures in PBEsol, corrected for its size, and set against HSE06's band edges", "program": "VASP 6.6.1, with our DFT code for the band edges and the permittivity, and pydefect 0.10.1 for the correction"}, "notes": ["Charges from +3 to −1 were calculated, in a supercell of 60 atoms whose images lie 10.6 Å apart. There, at one mean-value k-point, away from Γ, VASP relaxed 19 defect structures with PBEsol, and then, with r²SCAN, the best at each charge that the defect held. A relaxation stops, often at its first step in the second functional, once it is predicted to gain under 4 meV more in the first or 8 meV in the second, and that gain is counted. One that runs out of steps may have up to 50 meV left. The size correction (after Kumagai and Oba) uses a static permittivity of 11 to 25 by axis.", "The remaining notes are on the crystal's structure and ground state.", "With spin–orbit coupling a gap in r²SCAN is usually too narrow, so it needn't be nearer the real one than the gap without."], "caution": "Some of these results are doubtful; see the notes after them.", "values": {"host_band_gap_eV": 3.61, "stable_charges": [3, 1, -1], "further_charges_may_be_stable": true, "transition_levels": [{"charges": "+3/+1", "above_valence_band_eV": 1.35, "below_conduction_band_eV": 2.25}, {"charges": "+1/-1", "above_valence_band_eV": 2.24, "below_conduction_band_eV": 1.37}], "formation_energy_with_fermi_level_at_valence_band_top_eV": {"+3": -3.52, "+2": -2.12, "+1": -0.81, "0": 1.76, "-1": 3.67}, "formation_energy_with_fermi_level_in_mid_gap_eV": 1.0, "growth_for_these_energies": {"favours_the_defect": "most", "chemical_potentials_from_elements_at_0_K_eV": {"Bi": 0.0}, "in_equilibrium_with": ["the phases into which the crystal would decompose, in its place", "elemental Bi"]}, "opposite_growth": {"chemical_potentials_from_elements_at_0_K_eV": {"Bi": -1.81}, "in_equilibrium_with": ["the phases into which the crystal would decompose, in its place", "solid La₂O₃ from the Materials Project", "solid La₃Bi₅O₁₂ (structure by analogy)", "solid La₃BiO₇ from Alexandria"], "adds_to_formation_energy_eV": 1.81}, "capture_of_a_carrier": {"charge_before": -1, "captures": "hole", "zero_phonon_line_eV": 1.91, "relaxation_energy_eV": 0.67, "mean_phonon_energy_meV": null, "huang_rhys_factor": null, "classical_barrier_to_nonradiative_capture_eV": null, "emission_peak_if_radiative_eV": 1.24, "emission_width_at_300_K_eV": 0.47}}, "structure": {"cell": {"a": 5.815, "b": 5.842, "c": 9.325, "alpha": 108.78, "beta": 93.94, "gamma": 92.45}, "sites": [["La", "1a", 0, 0, 0], ["La", "1a", 0.0092, 0.3597, 0.723], ["La", "1a", 0.0465, 0.6783, 0.3611], ["La", "1a", 0.5638, 0.4941, 0.0176], ["Bi", "1a", 0.4609, 0.8434, 0.7441], ["Bi", "1a", 0.6219, 0.0811, 0.3179], ["O", "1a", 0.1668, 0.598, 0.5796], ["O", "1a", 0.2702, 0.1703, 0.8591], ["O", "1a", 0.2928, 0.7077, 0.9003], ["O", "1a", 0.3832, 0.7468, 0.2599], ["O", "1a", 0.7608, 0.6578, 0.844], ["O", "1a", 0.7666, 0.1747, 0.8648], ["O", "1a", 0.8241, 0.8332, 0.1748], ["O", "1a", 0.837, 0.3302, 0.2028], ["O", "1a", 0.8519, 0.0498, 0.4926]], "relaxed_in": "r²SCAN", "starting_structure": "a calculated one from the Materials Project"}, "ground_state": {"method": "r²SCAN", "program": "our DFT code", "energy_above_hull_meV_per_atom": 96, "magnetic_order": "none"}, "notes_on_the_results": {"notes": ["Aligned by the mean electrostatic potential, HSE06's valence-band top lies 0.43 eV below r²SCAN's, and its conduction-band bottom 0.29 eV above r²SCAN's, whose gap is 2.89 eV with the supercell's settings. These values leave out spin–orbit coupling, which narrows the ground state's gap by 0.13 eV. Unless it is said below, a deep level stays put while those edges move, so its depth changes by that edge's shift.", "The level (+3/+1) takes more than one electron at once, but there the charge +2 lies 0.04 eV higher, so near that a negative U isn't shown. The level (+1/−1) takes more than one electron at once (negative U), and there the charge 0 lies 0.33 eV higher.", "At a charge of +3, it has 3 O at 2.07 to 2.23 Å, and one La atom has moved 2.4 Å away from it. At a charge of +1, it has 2 O at 2.17 to 2.21 Å, and one O atom has moved 2.0 Å off its site. At a charge of −1, it has 1 O at 2.27 Å, and one O atom has moved 1.1 Å away from it.", "These energies put the crystal 96 meV per atom above its competing phases of other formulas, so it is taken as level with them, which narrows the chemical potentials' range or fixes them.", "At a charge of −1 the defect can capture a hole from the valence-band top, which frees 1.91 eV. The atoms then rearrange, by 30.3 amu^½ Å in mass-weighted distance, and give 0.67 eV to phonons, so the emission peaks at 1.24 eV. Of that relaxation, 0.32 eV is the correction for the cell's size, mostly for the ions' polarisation beyond it. The motion and its forces are only those within the cell. An atom moves by 1.5 Å or more, so that distance is too long if a like site lies nearer. By the forces that set off that motion, the phonons' mean energy is 37 meV, and so the Huang–Rhys factor is 18. That makes the band 0.37 eV wide at half its height in the cold, and 0.47 eV at 300 K. The two states' parabolas cross 0.58 eV up, which is the classical barrier to capture without light. Any error in HSE06's gap passes into these energies. This capture is at the level (0/−1), 1.91 eV above the valence-band top and 1.69 eV below the conduction-band bottom. That isn't among the levels above, since the state at a charge of 0 misses being stable by 0.33 eV where it comes nearest. In that state, with one unpaired electron and 48% of the atoms' spin on one Bi, it has 2 O at 2.21 to 2.25 Å, and one O atom has moved 1.9 Å off its site. One pair of parabolas doesn't describe so long a move, so the phonons' energy, the Huang–Rhys factor and the barrier can't be trusted. The hole is taken from its band's edge, though by this method it first traps itself in this crystal, by 0.76 eV, which would lower the zero-phonon line by as much. In our tests in GaN, this method's emission peaks were 0.15 to 0.9 eV too low.", "Much of the conduction-band bottom lies on La, whose 4f levels r²SCAN misplaces, so the defect's levels are less sure than usual. The search stops at a charge of +3, though the defect has more electrons to lose. So a level may be missing, and the formation energy too high where the Fermi level is low.", "O₂ is taken as no richer than at 1000 K and 1 bar, and all else is at 0 K. With the Fermi level less than 1.17 eV above the valence-band top its energy is below zero, so it would form until it had pushed the Fermi level back. No growth is in equilibrium with so unstable a crystal. Its own atoms' chemical potentials are on average 0.10 eV higher than those that are used, and one element's may be many times that, which would shift the formation energies, but not the levels.", "Each charge's spin was chosen at a k-point that splits degenerate levels, and in PBEsol unless another came close there, so a higher one may be the true one. Only its likeliest places were calculated, so a lower one may have been missed. At a charge of +3 it has pushed one La so far that it may have taken that atom's site, and left that atom as the interstitial. The two may then cost less apart. Only the nearest neighbours are listed, so longer bonds may be left out. In such a compound of Bi, HSE06's gap may be too wide as well as too narrow, and the levels' depths err with it. The edges' error also passes into the formation energies of charged states, and of those with a shallow or localised carrier.", "The remaining notes are on the crystal's structure and ground state.", "The crystal's relaxation moved far from the starting structure.", "Without spin–orbit coupling, a wide gap in r²SCAN of an oxide of Bi is typically within about 10% of the measured edge of absorption."], "on_the_method": {"known_error": "This sort of defect wasn't checked systematically, but donors' levels deeper than 0.1 eV were 0.4 eV from measured ones on average, and anion vacancies' 0.6 eV; formation energies were 0.5 eV off for Schottky and Frenkel pairs, nearly all in halides, and a like calculation of neutral oxygen vacancies was 0.8 eV off."}}, "run_times": {"this_property": ["Our DFT code, r²SCAN single point (15 atoms, 36 k-points): 20 s on 4 vCPUs (Intel Xeon 6975P-C).", "Our DFT code, HSE06 single point with band energies (15 atoms, 36 k-points, bands at 3 k-points): 2.9 min on 16 vCPUs (AMD EPYC).", "Our DFT code, r²SCAN single point with band energies (15 atoms, 75 k-points, bands at 4 k-points): 68 s on 4 vCPUs (Intel Xeon Platinum 8124M).", "Our DFT code, r²SCAN DFPT Γ-point phonons, permittivity and Born charges with their ground state (15 atoms, 36 k-points, further k-points of its own for the field's response): 65 s on 16 vCPUs (AMD EPYC).", "pydefect, finite-size charge corrections, 22 runs: 2 to 3 s each on 4 vCPUs, summing to 53 s.", "Its runs, timed or not, include those on the perfect crystal, and any on an element, but not those behind its hull of competing phases."]}}